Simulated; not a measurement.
{"material": "Hf0.5Zr0.5O2 with Ca on 6.25% of the cation sites and compensating vacancies on 3.12% of the O sites, as a (001) film at +2% biaxial strain", "series": ["Hf0.5Zr0.5O2 with n Ca on cation sites and n anion vacancies, in a cell of 32 formula units, as a (001) film at +2% strain: the number n changes", "Hf0.5Zr0.5O2 with 2 X on cation sites and 2 anion vacancies, in a cell of 32 formula units, as a (001) film at +2% strain: the element X changes", "Hf0.5Zr0.5O2 with 2 Ca on cation sites and 2 anion vacancies, in a cell of 32 formula units, as a (001) film: the strain changes", "Fluorite oxides with 2 Ca on cation sites and 2 anion vacancies, in a cell of 32 formula units, as a (001) film at +2% strain: the host changes"], "method": "Plane-wave PAW DFT in our DFT code, with static nuclei, in a neutral periodic cell of 32 formula units, Hf15Zr15Ca2O62. Structures were searched with the learned potential PET-MAD, which also proposed the steps, and relaxed on r²SCAN+rVV10's forces at the k-point (¼, ¼, ¼). Values in r²SCAN, PBEsol and LDA are each relaxed again in that functional, on its own lattice, and HSE06's are single points on the r²SCAN+rVV10 structures. Energies, gaps and charges are taken on four k-points that include Γ, after a search for lower electronic states, which also tries spin in the main method, and in the others if the gap is narrow. A gap is between the last filled and the first empty level there, a defect's included. The smooth cutoff is centred at 570 eV, or 510 eV in HSE06. The film is a bulk cell with no surfaces, whose plane is held at this strain from the same composition's stress-free polar phase (positive is tensile). It can stretch and shear out of that plane. The polar phase's long axis is a, its polar and spacer layers alternate along b, and its polar axis is c. Space groups are those of the pure oxides. Each phase was tested for a plateau by relaxing its atoms further, towards 0.001 eV/Å, and then its cell if they moved, and any fall of over 0.5 meV per formula unit was kept. The cations are in one fixed quasi-random arrangement. Coordinations are Hoppe's effective ones, with their weighted bond lengths. PET-MAD tried each compensating vacancy or guest anion on each site in turn, separately in each stress-free phase. With several such vacancies that reaches only a few of their arrangements, so a phase's lowest one may lie several to tens of meV per formula unit under the one that is given. The search for the tetragonal phase leans against forms in which Hf and Zr lose their eighth bond, and of two searches for a sevenfold phase, one that keeps it whole is preferred to one that half collapses. Each rival phase is clamped to the same plane, in the lowest of the orientations that fit it best. The polar phase has the film's named orientation, and is listed again in its own lowest one, which is the fair match for its rivals. Lattices are in the first one's axes. The orientations that are tried follow the pure phase's shape and symmetry, so with dopants or vacancies an untried one can lie lower. The other methods keep the main one's orientations, which needn't be their lowest, as the functionals differ in how far they favour a denser one. A phase that wasn't found may last in an orientation that fits less well. Two cells' levels are lined up by the mean electrostatic potential at their O atoms. There is no vibrational, surface or interface energy.", "known_errors": ["The checks against measurements give mean differences, for r²SCAN+rVV10 unless another method is named. Our marks were set beforehand. A value's is in brackets, and changes between compositions or stresses have to be within 50% of their size, with 80% going the right way.", "The polar phase's lattice constants, against measured ones of HfO2 with Ce, Y or Zr and of ZrO2: 0.6% off on 16 values (mark 1%). This met our marks.", "The HSE06 gap, against a film of Hf0.5Zr0.5O2: 6% too high on 1 value (mark 10%). This met our marks.", "The tetragonal phase's energy over the monoclinic's at 0 K, against the heats of that change in hot HfO2 and ZrO2: 28% too high on 2 values (mark 30%); the change is 98% off. This missed our marks.", "Whether the dopants with which one lab found a high remanent polarisation (Y, La, Sr, Ba, Nd, Sm and Er) favour polar over monoclinic HfO2, at 6.25%, more than those with a low one (Al, Ga, In, Mg, Co and Ni): 42 of 42 pairs go the right way. This met our marks. The order within either group wasn't tested.", "Which way HfO2's phases move with more Y, Sr, Ba, Mg or Ce, against experiment: 5 of 6 go the right way. This met our marks. The wrong one is Mg's.", "Other dopants weren't checked, nor the effects of vacancies or strain.", "VASP's r²SCAN+rVV10 differs by 6% on 23 energies (of 36 meV per formula unit on average).", "In undoped crystals, on 33 energies (of 47 meV per formula unit on average), the differences from the RPA are 6% for r²SCAN+rVV10, 33% for r²SCAN, 13% for PBEsol, 35% for LDA and 50% for HSE06.", "A doped cell's stress-free phases are searched twice, the second time harder. So a lower form may remain.", "Another quasi-random arrangement of the dopants changed 84 energies between phases by 24% on average, and 28 meV per formula unit at most."], "doubts": ["Some of these results are doubtful; see the notes after them."], "energy_over_the_polar_phase_meV_per_formula_unit": {"monoclinic (P2₁/c)": {"r²SCAN+rVV10": -53.4, "r²SCAN": -68.9, "PBEsol": -69.2, "LDA": -58.5, "HSE06": -79.1, "methods_agree_on_the_sign": "yes"}, "antipolar orthorhombic (Pbca)": {"r²SCAN+rVV10": -34.2, "r²SCAN": -28.3, "PBEsol": -30.3, "LDA": -34.2, "HSE06": -23.2, "methods_agree_on_the_sign": "yes"}, "tetragonal (P4₂/nmc)": {"r²SCAN+rVV10": -0.8, "r²SCAN": -0.6, "PBEsol": -0.6, "LDA": -3.8, "HSE06": -2.2, "methods_agree_on_the_sign": "too close to tell"}, "best-oriented polar": {"r²SCAN+rVV10": -18.1, "r²SCAN": -17.6, "PBEsol": -16.9, "LDA": -17.3, "HSE06": -16.1, "methods_agree_on_the_sign": "yes"}}, "lowest_of_these": {"r²SCAN+rVV10": "monoclinic", "r²SCAN": "monoclinic", "PBEsol": "monoclinic", "LDA": "monoclinic", "HSE06": "monoclinic"}, "changes": {"from": "Hf0.5Zr0.5O2 with Ca on 6.25% of the cation sites and compensating vacancies on 3.12% of the O sites, as a (001) film at 0% biaxial strain", "the monoclinic (P2₁/c) phase's energy over that of the polar phase in the film's named orientation, in meV per formula unit": {"r²SCAN+rVV10": -33.6, "r²SCAN": -35.8, "PBEsol": -33.9, "LDA": -34.5, "HSE06": -37.1, "methods_agree_on_the_sign": "yes"}, "the antipolar orthorhombic (Pbca) phase's energy over that of the polar phase in the film's named orientation, in meV per formula unit": {"r²SCAN+rVV10": -17.8, "r²SCAN": -14.9, "PBEsol": -16.8, "LDA": -19.4, "HSE06": -11.7, "methods_agree_on_the_sign": "yes"}, "the tetragonal (P4₂/nmc) phase's energy over that of the polar phase in the film's named orientation, in meV per formula unit": {"r²SCAN+rVV10": 4.3, "r²SCAN": 1.4, "PBEsol": 4.0, "LDA": 9.7, "HSE06": 2.3, "methods_agree_on_the_sign": "too close to tell", "note": "In the other case the tetragonal cell has lost many of its eighth bonds."}, "the best-oriented polar phase's energy over that of the polar phase in the film's named orientation, in meV per formula unit": {"r²SCAN+rVV10": -18.1, "r²SCAN": -17.6, "PBEsol": -16.9, "LDA": -17.3, "HSE06": -16.1, "methods_agree_on_the_sign": "yes"}, "the polar phase's gap, in eV": {"r²SCAN+rVV10": -0.06, "r²SCAN": -0.06, "PBEsol": -0.05, "LDA": -0.06, "HSE06": -0.06, "methods_agree_on_the_sign": "yes"}, "the polar phase's last filled and first empty levels, in eV": {"HSE06": [-0.02, -0.08]}}, "phases": {"polar orthorhombic (Pca2₁)": {"search": "PET-MAD relaxed 17 starts, of which 17 kept this phase, and r²SCAN+rVV10 refined 1.", "r²SCAN+rVV10": {"a_b_c_A": [5.362, 5.146, 5.042], "angles_deg": [89.8, 90.1, 90.0], "volume_per_cation_site_A3": 34.78, "by_element": {"Ca": {"coordination": 5.9, "bond_A": 2.328, "bader_charge_e": 1.59}, "Hf": {"coordination": 6.5, "bond_A": 2.137, "bader_charge_e": 2.73}, "Zr": {"coordination": 6.3, "bond_A": 2.148, "bader_charge_e": 2.68}, "O": {"coordination": 3.3, "bond_A": 2.147, "bader_charge_e": -1.36}}, "mean_anion_shifts_from_fluorite_A": {"tetragonal_along_a": 0.359, "polar_along_c": 0.246, "antipolar_along_c": 0.252}, "mean_stress_in_the_plane_GPa": 7.8, "rms_shift_from_the_pure_phase_A": 0.13}, "r²SCAN": {"a_b_c_A": [5.378, 5.158, 5.06], "angles_deg": [89.7, 90.1, 90.0]}, "PBEsol": {"a_b_c_A": [5.354, 5.14, 5.034], "angles_deg": [89.7, 90.0, 90.0]}, "LDA": {"a_b_c_A": [5.305, 5.102, 4.987], "angles_deg": [89.7, 90.0, 90.0]}, "gap_eV": {"r²SCAN+rVV10": 3.89, "r²SCAN": 3.97, "PBEsol": 3.5, "LDA": 3.46, "HSE06": 5.03}, "lowest_sites_found": [{"what": "anion vacancy", "bonded_sites": ["Ca", "Hf", "Zr"], "nearest_dopant_A": 2.1, "nearest_vacancy_A": 7.0}, {"what": "anion vacancy", "bonded_sites": ["Ca", "Hf", "Zr"], "nearest_dopant_A": 2.1, "nearest_vacancy_A": 7.0}]}, "monoclinic (P2₁/c)": {"search": "PET-MAD relaxed 20 starts, of which 20 kept this phase, and r²SCAN+rVV10 refined 3.", "r²SCAN+rVV10": {"a_b_c_A": [5.362, 5.146, 5.153], "angles_deg": [90.1, 99.6, 90.0], "volume_per_cation_site_A3": 35.05, "by_element": {"Ca": {"coordination": 5.8, "bond_A": 2.272, "bader_charge_e": 1.57}, "Hf": {"coordination": 6.5, "bond_A": 2.12, "bader_charge_e": 2.72}, "Zr": {"coordination": 6.5, "bond_A": 2.132, "bader_charge_e": 2.68}, "O": {"coordination": 3.4, "bond_A": 2.133, "bader_charge_e": -1.35}}, "mean_stress_in_the_plane_GPa": -0.5}, "r²SCAN": {"a_b_c_A": [5.378, 5.158, 5.166], "angles_deg": [90.1, 99.6, 90.0]}, "PBEsol": {"a_b_c_A": [5.354, 5.14, 5.15], "angles_deg": [90.1, 99.9, 90.0]}, "LDA": {"a_b_c_A": [5.305, 5.102, 5.11], "angles_deg": [90.1, 99.9, 90.0]}, "gap_eV": {"r²SCAN+rVV10": 4.18, "r²SCAN": 4.25, "PBEsol": 3.74, "LDA": 3.68, "HSE06": 5.31}, "last_filled_and_first_empty_levels'_shifts_from_the_polar_phase_eV": {"HSE06": [0.05, 0.33]}, "lowest_sites_found": [{"what": "anion vacancy", "bonded_sites": ["Ca", "Hf", "Zr"], "nearest_dopant_A": 2.1, "nearest_vacancy_A": 7.5}, {"what": "anion vacancy", "bonded_sites": ["Ca", "Hf", "Zr"], "nearest_dopant_A": 2.1, "nearest_vacancy_A": 7.5}]}, "antipolar orthorhombic (Pbca)": {"search": "PET-MAD relaxed 18 starts, of which 18 kept this phase, and r²SCAN+rVV10 refined 1.", "r²SCAN+rVV10": {"a_b_c_A": [5.362, 5.146, 4.95], "volume_per_cation_site_A3": 34.14, "by_element": {"Ca": {"coordination": 5.9, "bond_A": 2.332, "bader_charge_e": 1.59}, "Hf": {"coordination": 6.6, "bond_A": 2.133, "bader_charge_e": 2.72}, "Zr": {"coordination": 6.6, "bond_A": 2.155, "bader_charge_e": 2.68}, "O": {"coordination": 3.4, "bond_A": 2.147, "bader_charge_e": -1.36}}, "mean_stress_in_the_plane_GPa": 5.4}, "r²SCAN": {"a_b_c_A": [5.378, 5.158, 4.965]}, "PBEsol": {"a_b_c_A": [5.354, 5.14, 4.943]}, "LDA": {"a_b_c_A": [5.305, 5.102, 4.902]}, "gap_eV": {"r²SCAN+rVV10": 4.19, "r²SCAN": 4.26, "PBEsol": 3.76, "LDA": 3.72, "HSE06": 5.33}, "last_filled_and_first_empty_levels'_shifts_from_the_polar_phase_eV": {"HSE06": [-0.13, 0.18]}, "lowest_sites_found": [{"what": "anion vacancy", "bonded_sites": ["Ca", "Hf", "Zr"], "nearest_dopant_A": 2.0, "nearest_vacancy_A": 6.5}, {"what": "anion vacancy", "bonded_sites": ["Ca", "Hf", "Hf"], "nearest_dopant_A": 2.0, "nearest_vacancy_A": 6.5}]}, "tetragonal (P4₂/nmc)": {"search": "PET-MAD relaxed 25 starts, of which 25 kept this phase, and r²SCAN+rVV10 refined 2.", "r²SCAN+rVV10": {"a_b_c_A": [5.362, 5.146, 5.041], "angles_deg": [89.8, 89.6, 90.0], "volume_per_cation_site_A3": 34.77, "by_element": {"Ca": {"coordination": 6.2, "bond_A": 2.373, "bader_charge_e": 1.61}, "Hf": {"coordination": 6.2, "bond_A": 2.126, "bader_charge_e": 2.73}, "Zr": {"coordination": 6.4, "bond_A": 2.154, "bader_charge_e": 2.69}, "O": {"coordination": 3.2, "bond_A": 2.147, "bader_charge_e": -1.36}}, "mean_stress_in_the_plane_GPa": 7.6, "rms_shift_from_the_pure_phase_A": 0.32, "share_of_Hf_and_Zr_with_eight_bonds_of_those_that_vacancies_allow": 0.31}, "r²SCAN": {"a_b_c_A": [5.378, 5.158, 5.059], "angles_deg": [89.7, 89.7, 90.0]}, "PBEsol": {"a_b_c_A": [5.354, 5.14, 5.033], "angles_deg": [89.8, 89.5, 90.0]}, "LDA": {"a_b_c_A": [5.305, 5.102, 4.984], "angles_deg": [89.9, 89.5, 90.0]}, "gap_eV": {"r²SCAN+rVV10": 4.46, "r²SCAN": 4.52, "PBEsol": 3.97, "LDA": 3.92, "HSE06": 5.61}, "last_filled_and_first_empty_levels'_shifts_from_the_polar_phase_eV": {"HSE06": [-0.05, 0.53]}, "lowest_sites_found": [{"what": "anion vacancy", "bonded_sites": ["Ca", "Hf", "Zr", "Zr"], "nearest_dopant_A": 2.1, "nearest_vacancy_A": 3.3}, {"what": "anion vacancy", "bonded_sites": ["Ca", "Hf", "Hf", "Zr"], "nearest_dopant_A": 2.1, "nearest_vacancy_A": 3.3}]}, "best-oriented polar": {"search": "PET-MAD relaxed 18 starts, of which 18 kept this phase, and r²SCAN+rVV10 refined 2.", "r²SCAN+rVV10": {"a_b_c_A": [5.362, 5.146, 4.994], "angles_deg": [89.7, 90.1, 90.0], "volume_per_cation_site_A3": 34.45, "by_element": {"Ca": {"coordination": 5.9, "bond_A": 2.323, "bader_charge_e": 1.59}, "Hf": {"coordination": 6.5, "bond_A": 2.132, "bader_charge_e": 2.72}, "Zr": {"coordination": 6.4, "bond_A": 2.144, "bader_charge_e": 2.68}, "O": {"coordination": 3.3, "bond_A": 2.142, "bader_charge_e": -1.36}}, "mean_stress_in_the_plane_GPa": 4.9}, "r²SCAN": {"a_b_c_A": [5.378, 5.158, 5.009], "angles_deg": [89.7, 90.1, 90.0]}, "PBEsol": {"a_b_c_A": [5.354, 5.14, 4.986], "angles_deg": [89.7, 90.1, 90.0]}, "LDA": {"a_b_c_A": [5.305, 5.102, 4.943], "angles_deg": [89.7, 90.1, 90.0]}, "gap_eV": {"r²SCAN+rVV10": 3.96, "r²SCAN": 4.04, "PBEsol": 3.57, "LDA": 3.54, "HSE06": 5.1}, "last_filled_and_first_empty_levels'_shifts_from_the_polar_phase_eV": {"HSE06": [-0.02, 0.05]}}, "non-polar orthorhombic (Pbcn)": {"not_found": "It wasn't found without stress, so it wasn't tried as a film."}}, "r²SCAN+rVV10_structure_of_the_polar_phase": {"cell_A": [[10.724, 0.0, 0.0], [0.0, 10.292, 0.0], [-0.009, 0.04, 10.085]], "fractional_positions": {"Ca": "0.0127 0.0100 0.0081; 0.2370 0.5124 0.2537", "Hf": "0.0159 0.0095 0.4981; 0.9811 0.2444 0.7515; 0.0212 0.5037 0.4969; 0.9880 0.7419 0.2512; 0.2650 0.2406 0.5018; 0.2683 0.7431 0.4976; 0.5006 0.2366 0.2607; 0.4854 0.2430 0.7496; 0.5085 0.5074 0.9979; 0.5128 0.5118 0.4969; 0.4831 0.7431 0.2503; 0.7362 0.0104 0.7491; 0.7649 0.2450 0.0005; 0.7680 0.2428 0.5013; 0.7473 0.7370 0.0086", "Zr": "0.9850 0.2463 0.2499; 0.0143 0.5123 0.0053; 0.9915 0.7311 0.7314; 0.2318 0.0096 0.2544; 0.2313 0.0029 0.7464; 0.2572 0.2329 0.9805; 0.2353 0.5052 0.7512; 0.2641 0.7449 0.0008; 0.5144 0.0109 0.0029; 0.5171 0.0067 0.5015; 0.4839 0.7435 0.7494; 0.7446 0.0089 0.2452; 0.7350 0.5086 0.2549; 0.7326 0.5077 0.7514; 0.7657 0.7458 0.5009", "O": "0.1480 0.1546 0.1299; 0.1126 0.1449 0.3764; 0.1369 0.1387 0.6216; 0.1189 0.1537 0.8663; 0.0613 0.4081 0.1731; 0.1749 0.4004 0.4416; 0.0650 0.4097 0.6822; 0.1862 0.4130 0.9376; 0.1234 0.6617 0.1178; 0.1116 0.6487 0.3800; 0.1398 0.6407 0.6223; 0.1076 0.6386 0.8688; 0.0736 0.9110 0.2034; 0.1874 0.9145 0.4393; 0.0637 0.9066 0.6775; 0.1791 0.8989 0.9162; 0.3929 0.1406 0.1212; 0.3681 0.1139 0.3723; 0.3917 0.1118 0.6227; 0.3635 0.1022 0.8709; 0.4224 0.3512 0.4131; 0.3165 0.3383 0.6796; 0.4261 0.3453 0.9233; 0.3916 0.6182 0.1194; 0.3733 0.6203 0.3794; 0.3868 0.6064 0.6256; 0.3596 0.6117 0.8737; 0.3264 0.8554 0.1707; 0.4324 0.8500 0.4229; 0.3206 0.8420 0.6731; 0.4374 0.8469 0.9236; 0.6404 0.1416 0.1274; 0.6208 0.1404 0.3783; 0.6395 0.1449 0.6272; 0.6093 0.1425 0.8774; 0.5470 0.4053 0.1729; 0.6731 0.4025 0.4241; 0.5660 0.4084 0.6758; 0.6790 0.4120 0.9281; 0.6321 0.6380 0.1295; 0.6137 0.6441 0.3768; 0.6378 0.6407 0.6265; 0.6079 0.6420 0.8781; 0.5774 0.9043 0.1721; 0.6854 0.9069 0.4222; 0.5722 0.9072 0.6748; 0.6938 0.9084 0.9244; 0.8811 0.1242 0.1293; 0.8652 0.1080 0.3781; 0.8891 0.1113 0.6238; 0.8555 0.1190 0.8696; 0.8092 0.3489 0.1752; 0.9248 0.3474 0.4249; 0.8150 0.3453 0.6746; 0.9256 0.3538 0.9214; 0.8783 0.6100 0.1236; 0.8617 0.6118 0.3734; 0.8884 0.6034 0.6218; 0.8611 0.6458 0.8739; 0.8336 0.8525 0.1529; 0.9314 0.8437 0.4286; 0.8230 0.8458 0.6804"}}, "notes_on_the_results": {"doubts": ["The cell that is listed as tetragonal is so only on average. It has distorted with the cell's own period, and only 31% of the Hf and Zr that could have eight bonds keep them. An undistorted tetragonal phase would lie higher."]}, "run_times": ["one phase's search with PET-MAD, and its r²SCAN+rVV10 relaxations in our DFT code, 5 runs (94 atoms): 961 to 2,939 s each on 4 vCPUs (AMD EPYC).", "one phase's search with PET-MAD, and its r²SCAN+rVV10 relaxations in our DFT code, 5 runs (94 atoms): 1,600 to 6,716 s each on 8 vCPUs (AMD EPYC).", "tighter r²SCAN+rVV10 relaxations of the phases in our DFT code, 6 runs (94 atoms): 52 to 196 s each on 8 vCPUs (AMD EPYC 9755, Intel Xeon).", "one phase's r²SCAN+rVV10 relaxations in our DFT code as a clamped film, with starts and steps from PET-MAD, 5 runs (94 atoms): 148 to 433 s each on 8 vCPUs (AMD EPYC, AMD EPYC 9755, Intel Xeon).", "r²SCAN+rVV10 single points in our DFT code, with a search for lower electronic states and Bader charges (94 atoms): 2,366 s on 8 vCPUs (AMD EPYC 9755).", "the phases, bands and saddle relaxed again in r²SCAN, in our DFT code, with steps from PET-MAD (94 atoms): 1,494 s on 8 vCPUs (AMD EPYC 9755).", "tighter r²SCAN relaxations of the phases in our DFT code (94 atoms): 315 s on 8 vCPUs (AMD EPYC 9755).", "r²SCAN single points in our DFT code, with a search for lower electronic states (94 atoms): 757 s on 8 vCPUs (AMD EPYC 9755).", "the phases, bands and saddle relaxed again in PBEsol, in our DFT code, with steps from PET-MAD (94 atoms): 1,240 s on 8 vCPUs (AMD EPYC 9755).", "tighter PBEsol relaxations of the phases in our DFT code (94 atoms): 244 s on 8 vCPUs (AMD EPYC 9755).", "PBEsol single points in our DFT code, with a search for lower electronic states (94 atoms): 220 s on 8 vCPUs (AMD EPYC 9755).", "the phases, bands and saddle relaxed again in LDA, in our DFT code, with steps from PET-MAD (94 atoms): 1,107 s on 8 vCPUs (AMD EPYC 9755).", "tighter LDA relaxations of the phases in our DFT code (94 atoms): 198 s on 8 vCPUs (AMD EPYC 9755).", "LDA single points in our DFT code, with a search for lower electronic states (94 atoms): 166 s on 8 vCPUs (AMD EPYC 9755).", "HSE06 single points in our DFT code, with a search for lower electronic states, 2 runs (94 atoms): 14 to 73 s each on one H100.", "r²SCAN+rVV10 single points in our DFT code, with a search for lower electronic states (94 atoms): 170 s on 8 vCPUs (AMD EPYC 9755)."]}